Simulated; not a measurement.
{"film": "amorphous In–Ga–Zn oxide (In:Ga:Zn = 1:3:6)", "defect": "an oxygen vacancy", "method": "Plane-wave PAW DFT in VASP 6.6.1, with the potentials In_d, Ga_d_GW, Zn, O and H, at 450 eV, in a periodic amorphous cell of about 72 metal atoms, made self-consistent at the one k-point (¼, ¼, ¼). Each run begins with a rough one in PBEsol, which in a charged cell gives a BRMIX warning, as it starts from neutral atoms. Every run is a single point at a structure that r²SCAN relaxed in our DFT code, in a cell that a learned potential had quenched. A defect's structure is a minimum from a search about one site. It needn't be the lowest there, nor its charge the stable one. The cell has one defect for about 100 O, and a uniform background cancels any charge. Its O are matched to the perfect film's by the least movement, which also names any vacant site, and a distance from the defect is from the nearest of that site and its H. r²SCAN and LAK are meta-GGAs, and HSE06 is a screened hybrid. A quadrupole coupling, as NMR sees it, is C_Q = eQV_zz/h, where V_zz is the largest principal value in size of the electric field gradient at the nucleus, with the atoms at rest and no spin. η is that tensor's asymmetry, from 0 to 1, and near 1 the sign of C_Q means little. Q is 2.85783 for ²H, −25.58 for ¹⁷O, 772 for ¹¹⁵In, 107 for ⁷¹Ga and 122 for ⁶⁷Zn, in mb (Pyykkö, Mol. Phys. 116, 1328, 2018), the last good to 8%. The cores are frozen, so their polarisation is left out. The atoms described are any H, any hydroxyl's O, the nearest metal to any H on metal and, where electrons are trapped, the nearby metal or pair of metals whose spheres gain most s electrons in r²SCAN. Beside an H, those must also match the metals that hold the electrons in our DFT code. If that leaves no O or no metal, the most changed one is added, which is that within 4 Å whose 1s level the defect moves most, up or down. In, Ga and Zn count as bonded to O within 2.65, 2.35 and 2.5 Å, and to H within 2.45, 2.2 and 2.25, and H to O within 1.3.", "film's_making": "The film is modelled by 8 cubic, periodic and stoichiometric cells of 154 atoms, with no surface and no hydrogen of their own. A learned potential cooled each from a melt, at 10 K/ps from 1,900 to 700 K, at no pressure. r²SCAN relaxed the cells to zero pressure, though a cube keeps a shear stress of about 1 GPa, and aged them: it put a vacancy (neutral, and +2) or a proton at each O, or a hydride beside each metal atom, relaxed, undid that and relaxed again, and kept any form that was over 0.04 eV lower with no O–O or metal–metal bond. A wider search can still find lower ones. A sputtered or ALD film isn't made so, and its structure may differ.", "known_errors": "Against PySCF's r²SCAN with all electrons in 11 small molecules, the gradients at In, Ga and Zn were on average 10 to 12% too small with the usual potentials, and 2 to 4% with semicore ones, which free the next s and p shells. With either they were about 4% too small at O, and 3% too large at H. In four cells of amorphous InGaZnO₄, semicore potentials raised In's by 10%, Ga's by 9% and Zn's by 4%. No value here is corrected for that. In five defects' cells with the usual potentials, a cutoff of 600 eV or four k-points moved an element's in r²SCAN by under 1% on average. No larger cell was tried, and no second code has repeated a film.", "lab_check": "Against seven measured couplings of Zn, Ga and O in crystalline oxides and hydroxides, r²SCAN's median miss was 20%, which misses our bar of 15%, LAK's 20% and HSE06's 18%. r²SCAN's were 20 to 26% too small at three Ga, 43% at the one Zn, and up to 17% too large at three O. With semicore potentials, which we tried afterwards, its median miss was 18%. We found none at In or H, or in a film.", "series": "Quadrupole couplings: oxygen vacancies in amorphous In–Ga–Zn oxide (In:Ga:Zn = 1:3:6)", "cell": {"name": "cell 1, site 138", "atoms_with_no_defect": "In7 Ga21 Zn42 O84", "side_Å": 12.53, "film's_density_g/cm³": 5.44}, "charge": "0", "metals_about_the_vacant_site_in_the_perfect_film": "Ga2Zn2", "atoms_within_4_Å_of_the_defect_or_described_below,_by_their_numbers_in_this_cell,_xyz_in_Å": "the vacant site: 0.00 0.00 0.00; Ga 25: -0.16 0.81 1.17; Ga 15: 1.33 -0.03 -0.96; Zn 69: -0.96 0.98 -1.62; O 134: -0.26 -0.69 2.26; Zn 50: -0.60 -2.23 1.05; O 126: 0.77 0.72 -2.63; O 84: -1.86 1.58 1.48; O 86: 1.69 -1.70 -1.67; O 74: 1.03 2.00 1.93; O 108: 2.93 0.58 -0.33; O 147: -2.15 -0.37 -2.23; O 123: -0.91 -3.04 -0.62; Zn 42: 2.69 1.22 1.49; Zn 63: -3.17 0.01 1.19; O 145: -1.64 2.69 -1.31; O 130: -2.57 -1.84 1.47; Zn 39: -1.51 -2.23 -2.26; Zn 34: 1.39 -1.37 3.03; O 79: 1.07 -3.05 2.01; Zn 66: -1.91 3.31 0.48; Zn 48: 0.95 -1.19 -3.62", "nuclei": [{"nucleus": "¹⁷O of atom 79", "is": "the most changed O within 4 Å", "neighbours_(and_how_many_O_each_metal_has)": "Zn at 1.88 Å (4 O), Zn at 1.99 Å (4 O), Zn at 2.03 Å (4 O), Zn at 2.09 Å (4 O)", "from_the_defect_Å": 3.8, "in_the_perfect_film": "Zn at 1.91 Å (4 O), Zn at 1.98 Å (4 O), Zn at 1.99 Å (4 O), Zn at 2.08 Å (5 O)", "moved_from_there_Å": 0.39, "in_the_perfect_film_in_r²SCAN": {"C_Q_MHz": 3.15, "η": 0.34}, "C_Q_MHz": {"r²SCAN": 2.11, "LAK": 2.02, "HSE06": 2.21}, "η": {"r²SCAN": 0.59, "LAK": 0.64, "HSE06": 0.54}}, {"nucleus": "⁷¹Ga of atom 15", "is": "a metal with a share of the trapped electrons", "neighbours": "O at 1.82, 1.85 and 1.91 Å; nearest metal Zn at 2.59 Å", "from_the_defect_Å": 1.65, "in_the_perfect_film": "O at 1.79, 1.82, 1.86 and 1.89 Å; nearest metal Zn at 2.77 Å", "moved_from_there_Å": 0.26, "s_electrons_gained_in_r²SCAN": 0.06, "in_the_perfect_film_in_r²SCAN": {"C_Q_MHz": 16.2, "η": 0.79}, "C_Q_MHz": {"r²SCAN": 15.4, "LAK": 15.7, "HSE06": 16.2}, "η": {"r²SCAN": 0.12, "LAK": 0.2, "HSE06": 0.14}}, {"nucleus": "⁷¹Ga of atom 25", "is": "a metal with a share of the trapped electrons", "neighbours": "O at 1.84, 1.86 and 1.89 Å; nearest metal Ga at 2.74 Å", "from_the_defect_Å": 1.43, "in_the_perfect_film": "O at 1.80, 1.83, 1.84 and 1.91 Å; nearest metal Zn at 2.95 Å", "moved_from_there_Å": 0.51, "s_electrons_gained_in_r²SCAN": 0.05, "in_the_perfect_film_in_r²SCAN": {"C_Q_MHz": 16.3, "η": 0.72}, "C_Q_MHz": {"r²SCAN": -5.6, "LAK": 5.3, "HSE06": -5.7}, "η": {"r²SCAN": 0.66, "LAK": 0.86, "HSE06": 0.82}}], "other_atoms_within_4_Å": {"columns": "the atom (and its neighbours), its distance from the defect in Å, C_Q in MHz in the perfect film in r²SCAN, the same here in r²SCAN, LAK and HSE06, and η here in r²SCAN", "rows": ["Zn 69 (3 O, was 4 O) 2.12 27.2 35.8 35.8 35.9 0.54", "O 134 (GaZn2, was GaZn3) 2.38 3.76 -1.99 -1.86 -2.08 0.81", "Zn 50 (4 O, was 5 O) 2.53 -14.0 38.9 39.6 39.3 0.68", "O 126 (GaZn3) 2.83 -3.15 -3.64 -3.36 -3.75 0.65", "O 84 (GaZn3) 2.85 -1.34 -1.64 -1.56 -1.70 0.76", "O 86 (InGaZn) 2.92 4.23 -4.92 -4.59 -5.22 0.87", "O 74 (GaZn2) 2.96 4.50 4.75 4.36 4.96 0.65", "O 108 (GaZn2) 3.00 4.76 4.49 4.18 4.67 0.80", "O 147 (GaZn2) 3.12 5.36 5.53 5.18 5.71 0.47", "O 123 (Zn3) 3.23 3.58 4.39 4.09 4.50 0.17", "Zn 42 (4 O) 3.31 -17.0 -17.0 -17.1 -17.9 0.75", "Zn 63 (4 O) 3.39 24.7 24.7 25.3 25.2 0.85", "O 145 (Zn3) 3.41 4.51 4.38 4.00 4.56 0.38", "O 130 (InZn3) 3.49 -2.29 2.32 2.19 2.47 0.86", "Zn 39 (4 O) 3.52 21.8 21.6 21.9 22.3 0.82", "Zn 34 (4 O) 3.60 -12.5 -14.0 -14.1 -14.5 0.43", "Zn 66 (4 O) 3.85 23.8 24.6 25.1 25.1 0.45", "Zn 48 (5 O) 3.93 -22.5 -20.1 -20.4 -21.2 0.23"]}, "run_times": ["r²SCAN ground state, with core levels and field gradients, in VASP, 2 runs (153 to 154 atoms): 402 to 414 s each on 16 vCPUs (AMD EPYC, Intel Xeon).", "LAK ground state, with core levels and field gradients, in VASP (153 atoms): 596 s on 16 vCPUs (Intel Xeon).", "HSE06 ground state, with core levels and field gradients, in VASP (153 atoms): 2,471 s on 16 vCPUs (AMD EPYC)."]}